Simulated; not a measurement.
{"formula": "BaNb2O6", "space_group": "Pbam", "property": "point defect", "of": {"defect": "W on Nb's site"}, "method": {"name": "r²SCAN supercell at one k-point, searched from several starting structures in PBEsol, relaxed in VASP, given its energies by single points in our DFT code, corrected for its size, and set against HSE06's band edges", "program": "VASP 6.6.1 for the supercells' structures, with our DFT code for their energies, our DFT code for the band edges and the permittivity, and pydefect 0.10.1 for the correction", "known_error": "Twenty donors' levels were 0.15 eV from measured ones on average, but the seven deeper than 0.1 eV were 0.4 off and the worst 1.4; formation energies were 0.5 eV off for Schottky and Frenkel pairs, nearly all in halides, and a like calculation of neutral oxygen vacancies was 0.8 eV off. All those tests but the oxygen vacancies' had VASP's energies for the supercells, and not our DFT code's. The cells weren't relaxed again in our DFT code, which would usually change the energies only slightly."}, "notes": ["Charges from +1 to −3 were calculated, in a supercell of 72 atoms whose images lie 9.9 Å apart. There, at one mean-value k-point, away from Γ, VASP relaxed 16 defect structures with PBEsol, and then, with r²SCAN, the best at each charge that the defect held. A relaxation stops, often at its first step in the second functional, once it is predicted to gain under 4 meV more in the first or 8 meV in the second, and that gain is counted. One that runs out of steps may have up to 50 meV left. The size correction (after Kumagai and Oba) uses a static permittivity of 17 to over 200 by axis.", "Where W has a partly filled d or f shell, its levels are less sure, since r²SCAN misplaces such a shell.", "Only the nearest neighbours are listed, so longer bonds may be left out. In such a compound of Nb, HSE06's gap may be too wide as well as too narrow, and the levels' depths err with it. The edges' error also passes into the formation energies of charged states, and of those with a shallow or localised carrier.", "The remaining notes are on the crystal's structure and ground state.", "A measured crystal that otherwise matches it is reported with a distortion to a lower symmetry, which the calculated one lacks.", "In a wide-gap oxide of Ti, V, Nb, Ta, Mo or W, the gap in r²SCAN is typically 0 to 15% below the measured edge of absorption, by our tests."], "caution": "Some of these results are doubtful; see the notes after them.", "structure": {"cell": {"a": 6.13, "b": 10.47, "c": 3.897}, "sites": [["Ba", "2a", 0, 0, 0], ["Nb", "4h", 0.0447, 0.3483, 0.5], ["O", "4g", 0.0925, 0.3483, 0], ["O", "4h", 0.1136, 0.8048, 0.5], ["O", "4h", 0.1955, 0.5397, 0.5]], "relaxed_in": "r²SCAN", "starting_structure": "a measured one from the Crystallography Open Database"}, "values": {"host_band_gap_eV": 4.08, "stable_charges": [1, 0], "further_charges_may_be_stable": true, "transition_levels": [{"charges": "+1/0", "above_valence_band_eV": null, "below_conduction_band_eV": null}], "formation_energy_with_fermi_level_at_valence_band_top_eV": {"+1": -3.13, "0": null}, "formation_energy_with_fermi_level_in_mid_gap_eV": -1.09, "growth_for_these_energies": {"favours_the_defect": "most", "chemical_potentials_from_elements_at_0_K_eV": {"W": 0.0, "Nb": -2.27}, "in_equilibrium_with": ["elemental W", "solid BaW₃O₉ from Alexandria", "solid BaWO₄ from the Materials Project"]}, "unpaired_electrons": {"+1": 0, "0": 1}}, "ground_state": {"method": "r²SCAN", "program": "our DFT code", "energy_above_hull_meV_per_atom": 0, "magnetic_order": "none"}, "notes_on_the_results": {"notes": ["Aligned by the mean electrostatic potential, HSE06's valence-band top lies 0.71 eV below r²SCAN's, and its conduction-band bottom 0.34 eV above r²SCAN's, whose gap is 3.04 eV with the supercell's settings. Unless it is said below, a deep level stays put while those edges move, so its depth changes by that edge's shift.", "The formation energies and levels are from single points in our DFT code with r²SCAN, at the same k-point, on the structures that VASP relaxed: the perfect cell's and the defect's at charges of +1, 0, −1 and −3, and also as the trapped electron distorts it. The elements' energies are our DFT code's too, as the chemical potentials are. The structures, the spins, the orbitals that decide which states count and the relaxation that follows a capture are VASP's. So are r²SCAN's own gap and band edges above. Any other structure's energy is VASP's, plus the two codes' difference at the nearest of those charges.", "It isn't clear whether one of its orbitals shifts with a band edge from r²SCAN to HSE06, which leaves its acceptor level unsettled.", "At a charge of +1, it has 6 O at 1.82 to 2.13 Å, where Nb had 6 O at 1.87 to 2.21 Å. At a charge of 0 the defect has the localised electron. 49% of its orbital is on one W, with 22% in all on three Nb nearby. The W's 6 bonds to O, of 1.82 to 2.13 Å, change by between −0.05 and +0.08 Å.", "The following capture's numbers are only for information, and aren't settled, since the energy of one of its two charges isn't. At a charge of 0 the defect can capture a hole from the valence-band top, which frees 3.58 eV. The atoms then move, by 2.1 amu^½ Å in mass-weighted distance, and give 0.75 eV to phonons, so the emission peaks at 2.83 eV. Of that relaxation, 0.34 eV is the correction for the cell's size, mostly for the ions' polarisation beyond it. The motion and its forces are only those within the cell. By the forces that set off that motion, the phonons' mean energy is 81 meV, and so the Huang–Rhys factor is 9.2. That makes the band 0.58 eV wide at half its height in the cold, and 0.61 eV at 300 K. The two states' parabolas cross 2.7 eV up, which is the classical barrier to capture without light. Any error in HSE06's gap passes into these energies.", "These further numbers aren't settled. A state at a charge of −2 isn't counted, since some of the charge is in a band. If it is counted, then by r²SCAN's own states, at +1, 0, −1, −2 and −3, without the trapped one, (0/−2) lies 0.24 eV below the conduction-band bottom. A carrier in a wide orbital is counted from its band edge there, and moves with it from r²SCAN to HSE06. The energy of so spread an electron depends on the cell. At its one k-point, the perfect crystal's lowest empty level lies 0.16 eV above the conduction-band bottom.", "At a charge of 0 the electron is loosely trapped. In our tests such ones came out up to 1.1 eV deeper than in HSE06, so that charge's energy and levels aren't settled.", "These numbers aren't settled, and are only for information. With the Fermi level at the valence-band top, the formation energy came out at 0.45 eV at a charge of 0, 4.56 eV at −1 and 13.12 eV at −3. A localised carrier's energy is from an orbital of the distorted cell without it, and moves with its band edge from r²SCAN to HSE06. Counted from the valence-band top, the runs put the level (+1/0) at 3.58 eV.", "O₂ is taken as no richer than at 1000 K and 1 bar, and all else is at 0 K. With the Fermi level less than 3.13 eV above the valence-band top its energy is below zero, so it would form until it had pushed the Fermi level back.", "The remaining notes are on the crystal's structure and ground state.", "The crystal's relaxation began in space group P2_1/c with 18 atoms in the primitive cell, and ended within 0.03 Å of the higher symmetry of space group Pbam."]}, "run_times": {"this_property": ["Our DFT code, r²SCAN single point, 7 runs: from 12 s (18 atoms, 36 k-points) to 2.0 min (72 atoms, 1 k-point, spin-polarised, charged cell) on 4 vCPUs, summing to 5.2 min.", "Our DFT code, r²SCAN single point (18 atoms, 150 k-points): 9 s on 16 vCPUs (AMD EPYC).", "Our DFT code, HSE06 single point with band energies (18 atoms, 30 k-points, bands at 3 k-points): 81 s on 16 vCPUs (Intel Xeon).", "Our DFT code, r²SCAN single point with band energies, 2 runs (18 atoms, 84 k-points): 15 s (bands at 4 k-points) and 23 s (bands at 14 k-points) on 4 vCPUs.", "Our DFT code, r²SCAN DFPT Γ-point phonons, permittivity and Born charges with their ground state (18 atoms, 36 k-points, 36-point k-mesh for the density and further k-points of its own for the field's response): 37 s on 16 vCPUs (AMD EPYC).", "Our DFT code, r²SCAN DFPT Γ-point phonons with their ground state (18 atoms, 150 k-points): 2.1 min on 16 vCPUs (Intel Xeon).", "pydefect, finite-size charge corrections, 27 runs: 2 to 5 s each on 4 vCPUs, summing to 85 s.", "Its runs, timed or not, include those on the perfect crystal, and any on an element, but not those behind its hull of competing phases."]}}